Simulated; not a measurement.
{"formula": "NbMo2", "space_group": "Fmmm", "property": "electric field gradients and quadrupole couplings", "method": {"name": "r²SCAN", "program": "dft", "known_error": "In our tests on 74 crystals, 83 quadrupole couplings of various elements lay typically 10% from the measured ones, and within 25% four times in five, though small ones can be far off."}, "notes": ["The gradients are for atoms at rest. Vzz is the tensor's principal value of largest size. A coupling is the size of eQVzz/h, for the isotope's tabulated quadrupole moment Q (Stone, IAEA, INDC(NDS)-0833, 2021)."], "caution": "Some of these results are doubtful; see the notes after them.", "structure": {"cell": {"a": 3.193, "b": 4.545, "c": 13.504}, "sites": [["Nb", "4a", 0, 0, 0], ["Mo", "8i", 0, 0, 0.3301]], "relaxed_in": "r²SCAN", "starting_structure": "a calculated one, made by putting other elements into a structure from the Materials Project or the Crystallography Open Database and relaxing it with the learned potential PET-OMat"}, "values": {"sites": {"Nb": {"Vzz_1e21_V_per_m2": 3.33, "asymmetry": 0.2, "Vzz_axis": "along b", "isotope": "93Nb", "quadrupole_coupling_size_MHz": 25.8, "highest_NQR_line_MHz": 4.28}, "Mo": {"Vzz_1e21_V_per_m2": -1.21, "asymmetry": 0.32, "isotope": "95Mo", "quadrupole_coupling_size_MHz": 0.643, "highest_NQR_line_MHz": 0.189}}}, "ground_state": {"method": "r²SCAN", "program": "dft", "energy_above_hull_meV_per_atom": 45, "magnetic_order": "none"}, "notes_on_the_results": {"notes": ["By Löwdin's projections, Nb's d orbitals hold 4.34 electrons, and dxy + dx²−y² − (dxz + dyz)/2 − dz² is −0.08, with z along the axis of Vzz. These counts move charge from anions to cations, so they compare only between sites with like neighbours, and to about 0.03 electron. A positive imbalance makes Vzz more positive, but uneven p orbitals, which aren't counted, often outweigh it.", "At Mo, a coarser mesh of k-points may change the gradient by up to a quarter, or by 0.04 × 10²¹ V/m² where it is small.", "The remaining notes are on the crystal's structure and ground state.", "The crystal lies 45 meV per atom above another structure of this formula, one from OQMD in space group I4/mmm."]}, "run_times": {"this_property": ["r²SCAN single point with electric field gradients (3 atoms, 20,736 k-points): 19 s on 16 vCPUs (AMD EPYC).", "r²SCAN single point with electric field gradients (3 atoms, 7,776 k-points): 24 s on 4 vCPUs (AMD EPYC).", "r²SCAN single point (3 atoms, 4,608 k-points): 19 s on 4 vCPUs (AMD EPYC).", "Together these used 7.9 vCPU-minutes."]}}